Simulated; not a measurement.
{"material": "amorphous Si₀.₉B₀.₁O₁.₉₅ on 4H-SiC", "family": "amorphous insulators on GaN and silicon carbide", "design": {"channel": "4H-SiC", "host": "Si", "guest": "B", "share": 0.1, "nitrogen": 0}, "what": "one periodic stack of amorphous Si₀.₉B₀.₁O₁.₉₅ and 4H-SiC(0001), with two interfaces", "formula": "B4C120H24O84Si153", "method": "Quenched from the melt with the learned potential PET-MAD, and partly relaxed in r²SCAN with the channel's inner planes held. The barriers use this stack's line-up, HSE06 edges for the channel, and dielectric-dependent PBE0 edges for the vibrating glass. The channel is two mirrored halves, whose backs are capped with hydrogen and face each other across a gap.", "check_against_measurements": {"summary": "Barriers for holes were compared with 18 photoemission values from three groups, mostly of simple oxides on GaN. A change of insulator within one group's values was 0.63 eV off, against 1.03 eV for predicting no change, but among the metal oxides alone it was hardly better than predicting no change. Barriers for electrons failed the same check (1.6 eV off, no better than no change), and oxynitrides, the interface's own dipole and the other properties are unchecked.", "properties": {"barrier for holes": {"bar": "missed, with an error in a change of 0.63 eV, where 0.5 was allowed and predicting no change gives 1.03", "least_change_taken_as_resolved": "0.65 eV"}}, "failed": {"barrier for electrons": "an error in a change of 1.63 eV, against a bar of 0.50 and 1.60 for predicting no change"}}, "known_limit": "Against 12 measured cases on GaN and SiC, ten of this method's conduction edges were within about 0.8 eV, as often high as low. MgO's was about 3 eV too low, and that of an oxide of Al and Ti 1.5 eV too high. So a change in the barrier for electrons between insulators was no better than predicting none.", "caveats": ["By our own rule, a cell is partly crystallised if its cations' strongest Bragg peak is over half a perfect crystal's. Glassy ones have 0.15 to 0.4 of it, and some lie between.", "The hybrid's gaps of these glasses can miss those of real films by about 2 eV either way. Silica's is 9.9 eV against a measured 8.9 (Afanas'ev and Stesmans, 2000), and MgO's barriers on GaN are 2.3 eV for holes and 0.1 for electrons, against a measured 1.2 and 2.8 (Supardan and colleagues, 2019)."], "against_photoemission": "This very pair wasn't compared. In the check's SiO₂ on 4H-SiC, the insulator's conduction edge over the channel's valence edge is 0.13 eV above one group's measured value, and the barrier for holes is 0.88 eV above one group's measured value. This design may miss by another amount.", "quench_ps": 13.8, "partly_crystallised": false, "strongest_bragg_peak_of_the_cations": 0.236, "barriers_ev": {"electrons": 2.963, "holes": 3.92}, "r2scan_gap_at_one_k_point_ev": 2.841, "largest_force_left_ev_angstrom": 0.058, "structure_from_learned_potential": {"lattice_angstrom": [[9.228, 5.328, 0.0], [-9.228, 5.328, 0.0], [0.0, 0.0, 45.361]], "sites_fractional": [["Si", 0.003, 0.505, 0.602], ["Si", 0.1705, 0.8397, 0.6035], ["Si", 0.993, 0.0015, 0.6058], ["Si", 0.1716, 0.3404, 0.6073], ["Si", 0.3376, 0.6726, 0.6038], ["Si", 0.3345, 0.1683, 0.6046], ["Si", 0.5039, 0.5102, 0.6059], ["Si", 0.6678, 0.8376, 0.6012], ["Si", 0.5007, 0.0042, 0.6032], ["Si", 0.6756, 0.3432, 0.6059], ["Si", 0.8366, 0.6695, 0.6035], ["Si", 0.8381, 0.1723, 0.6035], ["C", 0.1709, 0.6724, 0.5903], ["C", 0.3353, 0.0049, 0.5888], ["C", 0.1658, 0.1697, 0.5928], ["C", 0.3353, 0.5033, 0.591], ["C", 0.5009, 0.8383, 0.589], ["C", 0.5034, 0.3397, 0.5932], ["C", 0.6699, 0.6697, 0.5898], ["C", 0.8337, 0.0044, 0.5891], ["C", 0.6698, 0.173, 0.5915], ["C", 0.8357, 0.504, 0.5886], ["C", 0.0018, 0.839, 0.5912], ["C", 0.006, 0.3382, 0.5906], ["Si", 0.1678, 0.6679, 0.5485], ["Si", 0.3335, 0.0007, 0.5481], ["Si", 0.1661, 0.1672, 0.5497], ["Si", 0.3333, 0.4999, 0.5491], ["Si", 0.4997, 0.8341, 0.548], ["Si", 0.5009, 0.3348, 0.5497], ["Si", 0.6669, 0.6664, 0.5484], ["Si", 0.8336, 0.0008, 0.5481], ["Si", 0.6672, 0.1681, 0.5491], ["Si", 0.8331, 0.5002, 0.548], ["Si", 0.0002, 0.8347, 0.549], ["Si", 0.0017, 0.334, 0.5488], ["C", 0.1667, 0.5, 0.5349], ["C", 0.3333, 0.8333, 0.5349], ["C", 0.1667, 1.0, 0.5349], ["C", 0.3333, 0.3333, 0.5349], ["C", 0.5, 0.6667, 0.5349], ["C", 0.5, 0.1667, 0.5349], ["C", 0.6667, 0.5, 0.5349], ["C", 0.8333, 0.8333, 0.5349], ["C", 0.6667, 1.0, 0.5349], ["C", 0.8333, 0.3333, 0.5349], ["C", 0.0, 0.6667, 0.5349], ["C", 0.0, 0.1667, 0.5349], ["Si", 0.1667, 0.5, 0.4931], ["Si", 0.3333, 0.8333, 0.4931], ["Si", 0.1667, 1.0, 0.4931], ["Si", 0.3333, 0.3333, 0.4931], ["Si", 0.5, 0.6667, 0.4931], ["Si", 0.5, 0.1667, 0.4931], ["Si", 0.6667, 0.5, 0.4931], ["Si", 0.8333, 0.8333, 0.4931], ["Si", 0.6667, 1.0, 0.4931], ["Si", 0.8333, 0.3333, 0.4931], ["Si", 0.0, 0.6667, 0.4931], ["Si", 0.0, 0.1667, 0.4931], ["C", 0.1667, 0.6667, 0.4792], ["C", 0.3333, 0.0, 0.4792], ["C", 0.1667, 0.1667, 0.4792], ["C", 0.3333, 0.5, 0.4792], ["C", 0.5, 0.8333, 0.4792], ["C", 0.5, 0.3333, 0.4792], ["C", 0.6667, 0.6667, 0.4792], ["C", 0.8333, 0.0, 0.4792], ["C", 0.6667, 0.1667, 0.4792], ["C", 0.8333, 0.5, 0.4792], ["C", 0.0, 0.8333, 0.4792], ["C", 0.0, 0.3333, 0.4792], ["Si", 0.1667, 0.6667, 0.4376], ["Si", 0.3333, 0.0, 0.4376], ["Si", 0.1667, 0.1667, 0.4376], ["Si", 0.3333, 0.5, 0.4376], ["Si", 0.5, 0.8333, 0.4376], ["Si", 0.5, 0.3333, 0.4376], ["Si", 0.6667, 0.6667, 0.4376], ["Si", 0.8333, 0.0, 0.4376], ["Si", 0.6667, 0.1667, 0.4376], ["Si", 0.8333, 0.5, 0.4376], ["Si", 0.0, 0.8333, 0.4376], ["Si", 0.0, 0.3333, 0.4376], ["C", 1.0, 0.5, 0.4239], ["C", 0.1667, 0.8333, 0.4239], ["C", 0.0, 0.0, 0.4239], ["C", 0.1667, 0.3333, 0.4239], ["C", 0.3333, 0.6667, 0.4239], ["C", 0.3333, 0.1667, 0.4239], ["C", 0.5, 0.5, 0.4239], ["C", 0.6667, 0.8333, 0.4239], ["C", 0.5, 1.0, 0.4239], ["C", 0.6667, 0.3333, 0.4239], ["C", 0.8333, 0.6667, 0.4239], ["C", 0.8333, 0.1667, 0.4239], ["Si", 1.0, 0.5, 0.3821], ["Si", 0.1667, 0.8333, 0.3821], ["Si", 0.0, 0.0, 0.3821], ["Si", 0.1667, 0.3333, 0.3821], ["Si", 0.3333, 0.6667, 0.3821], ["Si", 0.3333, 0.1667, 0.3821], ["Si", 0.5, 0.5, 0.3821], ["Si", 0.6667, 0.8333, 0.3821], ["Si", 0.5, 1.0, 0.3821], ["Si", 0.6667, 0.3333, 0.3821], ["Si", 0.8333, 0.6667, 0.3821], ["Si", 0.8333, 0.1667, 0.3821], ["C", 0.1667, 0.6667, 0.3682], ["C", 0.3333, 0.0, 0.3682], ["C", 0.1667, 0.1667, 0.3682], ["C", 0.3333, 0.5, 0.3682], ["C", 0.5, 0.8333, 0.3682], ["C", 0.5, 0.3333, 0.3682], ["C", 0.6667, 0.6667, 0.3682], ["C", 0.8333, 0.0, 0.3682], ["C", 0.6667, 0.1667, 0.3682], ["C", 0.8333, 0.5, 0.3682], ["C", 0.0, 0.8333, 0.3682], ["C", 0.0, 0.3333, 0.3682], ["H", 0.1667, 0.6667, 0.3446], ["H", 0.3333, 0.0, 0.3446], ["H", 0.1667, 0.1667, 0.3446], ["H", 0.3333, 0.5, 0.3446], ["H", 0.5, 0.8333, 0.3446], ["H", 0.5, 0.3333, 0.3446], ["H", 0.6667, 0.6667, 0.3446], ["H", 0.8333, 0.0, 0.3446], ["H", 0.6667, 0.1667, 0.3446], ["H", 0.8333, 0.5, 0.3446], ["H", 0.0, 0.8333, 0.3446], ["H", 0.0, 0.3333, 0.3446], ["Si", 0.9994, 0.5042, 0.9996], ["Si", 0.1622, 0.8339, 0.0017], ["Si", 0.0107, 0.03, 0.0004], ["Si", 0.1485, 0.3056, 0.0004], ["Si", 0.3302, 0.6639, 0.0005], ["Si", 0.3314, 0.1623, 0.0024], ["Si", 0.4949, 0.4981, 0.9975], ["Si", 0.6698, 0.837, 0.999], ["Si", 0.4903, 0.9863, 0.9991], ["Si", 0.662, 0.3308, 0.0005], ["Si", 0.8321, 0.6682, 0.0008], ["Si", 0.831, 0.174, 0.9988], ["C", 0.1649, 0.6672, 0.0145], ["C", 0.3322, 0.9958, 0.0145], ["C", 0.1754, 0.1672, 0.0188], ["C", 0.324, 0.4906, 0.0109], ["C", 0.5004, 0.8285, 0.0141], ["C", 0.498, 0.3346, 0.0134], ["C", 0.663, 0.6658, 0.0122], ["C", 0.8328, 0.0061, 0.0128], ["C", 0.6587, 0.1604, 0.0126], ["C", 0.8315, 0.4993, 0.0141], ["C", 0.9976, 0.8423, 0.0129], ["C", 0.998, 0.3361, 0.0131], ["Si", 0.1663, 0.6665, 0.0558], ["Si", 0.3333, 0.999, 0.0559], ["Si", 0.168, 0.1666, 0.0579], ["Si", 0.3313, 0.4974, 0.0545], ["Si", 0.5005, 0.8329, 0.0555], ["Si", 0.4996, 0.3343, 0.0553], ["Si", 0.6656, 0.6663, 0.0549], ["Si", 0.8332, 0.001, 0.0551], ["Si", 0.6651, 0.1649, 0.0549], ["Si", 0.8332, 0.4997, 0.0556], ["Si", 0.9997, 0.836, 0.0552], ["Si", 0.9999, 0.3343, 0.0552], ["C", 0.1667, 0.5, 0.0693], ["C", 0.3333, 0.8333, 0.0693], ["C", 0.1667, 1.0, 0.0693], ["C", 0.3333, 0.3333, 0.0693], ["C", 0.5, 0.6667, 0.0693], ["C", 0.5, 0.1667, 0.0693], ["C", 0.6667, 0.5, 0.0693], ["C", 0.8333, 0.8333, 0.0693], ["C", 0.6667, 1.0, 0.0693], ["C", 0.8333, 0.3333, 0.0693], ["C", 0.0, 0.6667, 0.0693], ["C", 0.0, 0.1667, 0.0693], ["Si", 0.1667, 0.5, 0.111], ["Si", 0.3333, 0.8333, 0.111], ["Si", 0.1667, 1.0, 0.111], ["Si", 0.3333, 0.3333, 0.111], ["Si", 0.5, 0.6667, 0.111], ["Si", 0.5, 0.1667, 0.111], ["Si", 0.6667, 0.5, 0.111], ["Si", 0.8333, 0.8333, 0.111], ["Si", 0.6667, 1.0, 0.111], ["Si", 0.8333, 0.3333, 0.111], ["Si", 0.0, 0.6667, 0.111], ["Si", 0.0, 0.1667, 0.111], ["C", 0.1667, 0.6667, 0.1249], ["C", 0.3333, 0.0, 0.1249], ["C", 0.1667, 0.1667, 0.1249], ["C", 0.3333, 0.5, 0.1249], ["C", 0.5, 0.8333, 0.1249], ["C", 0.5, 0.3333, 0.1249], ["C", 0.6667, 0.6667, 0.1249], ["C", 0.8333, 0.0, 0.1249], ["C", 0.6667, 0.1667, 0.1249], ["C", 0.8333, 0.5, 0.1249], ["C", 0.0, 0.8333, 0.1249], ["C", 0.0, 0.3333, 0.1249], ["Si", 0.1667, 0.6667, 0.1665], ["Si", 0.3333, 0.0, 0.1665], ["Si", 0.1667, 0.1667, 0.1665], ["Si", 0.3333, 0.5, 0.1665], ["Si", 0.5, 0.8333, 0.1665], ["Si", 0.5, 0.3333, 0.1665], ["Si", 0.6667, 0.6667, 0.1665], ["Si", 0.8333, 0.0, 0.1665], ["Si", 0.6667, 0.1667, 0.1665], ["Si", 0.8333, 0.5, 0.1665], ["Si", 0.0, 0.8333, 0.1665], ["Si", 0.0, 0.3333, 0.1665], ["C", 1.0, 0.5, 0.1803], ["C", 0.1667, 0.8333, 0.1803], ["C", 0.0, 0.0, 0.1803], ["C", 0.1667, 0.3333, 0.1803], ["C", 0.3333, 0.6667, 0.1803], ["C", 0.3333, 0.1667, 0.1803], ["C", 0.5, 0.5, 0.1803], ["C", 0.6667, 0.8333, 0.1803], ["C", 0.5, 1.0, 0.1803], ["C", 0.6667, 0.3333, 0.1803], ["C", 0.8333, 0.6667, 0.1803], ["C", 0.8333, 0.1667, 0.1803], ["Si", 1.0, 0.5, 0.222], ["Si", 0.1667, 0.8333, 0.222], ["Si", 0.0, 0.0, 0.222], ["Si", 0.1667, 0.3333, 0.222], ["Si", 0.3333, 0.6667, 0.222], ["Si", 0.3333, 0.1667, 0.222], ["Si", 0.5, 0.5, 0.222], ["Si", 0.6667, 0.8333, 0.222], ["Si", 0.5, 1.0, 0.222], ["Si", 0.6667, 0.3333, 0.222], ["Si", 0.8333, 0.6667, 0.222], ["Si", 0.8333, 0.1667, 0.222], ["C", 0.1667, 0.6667, 0.2359], ["C", 0.3333, 0.0, 0.2359], ["C", 0.1667, 0.1667, 0.2359], ["C", 0.3333, 0.5, 0.2359], ["C", 0.5, 0.8333, 0.2359], ["C", 0.5, 0.3333, 0.2359], ["C", 0.6667, 0.6667, 0.2359], ["C", 0.8333, 0.0, 0.2359], ["C", 0.6667, 0.1667, 0.2359], ["C", 0.8333, 0.5, 0.2359], ["C", 0.0, 0.8333, 0.2359], ["C", 0.0, 0.3333, 0.2359], ["H", 0.1667, 0.6667, 0.2595], ["H", 0.3333, 0.0, 0.2595], ["H", 0.1667, 0.1667, 0.2595], ["H", 0.3333, 0.5, 0.2595], ["H", 0.5, 0.8333, 0.2595], ["H", 0.5, 0.3333, 0.2595], ["H", 0.6667, 0.6667, 0.2595], ["H", 0.8333, 0.0, 0.2595], ["H", 0.6667, 0.1667, 0.2595], ["H", 0.8333, 0.5, 0.2595], ["H", 0.0, 0.8333, 0.2595], ["H", 0.0, 0.3333, 0.2595], ["O", 0.6035, 0.0191, 0.7782], ["O", 0.9947, 0.5122, 0.6375], ["Si", 0.7502, 0.6127, 0.832], ["O", 0.7421, 0.2724, 0.916], ["O", 0.7645, 0.7145, 0.7074], ["Si", 0.4127, 0.012, 0.7184], ["Si", 0.0361, 0.7952, 0.8061], ["O", 0.1463, 0.5901, 0.8927], ["O", 0.2827, 0.358, 0.7015], ["O", 0.413, 0.9136, 0.8192], ["Si", 0.773, 0.9055, 0.9322], ["O", 0.8376, 0.3378, 0.7202], ["O", 0.5537, 0.7299, 0.855], ["O", 0.6135, 0.4355, 0.9187], ["Si", 0.8616, 0.5223, 0.653], ["Si", 0.0245, 0.8899, 0.9122], ["B", 0.9457, 0.9843, 0.863], ["Si", 0.6526, 0.5918, 0.7318], ["O", 0.8355, 0.2092, 0.9639], ["O", 0.0888, 0.4392, 0.6897], ["O", 0.3623, 0.681, 0.6397], ["O", 0.3293, 0.7957, 0.9214], ["O", 0.0036, 0.9291, 0.7378], ["O", 0.0586, 0.1687, 0.9741], ["O", 0.5015, 0.9256, 0.7175], ["O", 0.0004, 0.3253, 0.9123], ["Si", 0.0389, 0.4225, 0.8821], ["O", 0.9055, 0.2145, 0.775], ["Si", 0.6109, 0.673, 0.8819], ["O", 0.1838, 0.3854, 0.7505], ["O", 0.7471, 0.7006, 0.7595], ["O", 0.0319, 0.6935, 0.7794], ["Si", 0.8871, 0.0754, 0.6618], ["O", 0.5828, 0.2858, 0.8494], ["Si", 0.3357, 0.0004, 0.6525], ["O", 0.0178, 0.1687, 0.6845], ["O", 0.0005, 0.7274, 0.9174], ["O", 0.4804, 0.0026, 0.6393], ["O", 0.6529, 0.8267, 0.6368], ["O", 0.4657, 0.1554, 0.9231], ["O", 0.4891, 0.5665, 0.7286], ["Si", 0.8295, 0.8324, 0.735], ["O", 0.336, 0.6816, 0.9647], ["Si", 0.7564, 0.3439, 0.8415], ["Si", 0.4739, 0.4531, 0.9267], ["Si", 0.0765, 0.339, 0.7795], ["O", 0.1323, 0.7916, 0.8331], ["O", 0.5365, 0.7691, 0.7975], ["O", 0.9332, 0.9236, 0.9365], ["O", 0.4205, 0.3851, 0.7639], ["Si", 0.9846, 0.4802, 0.708], ["O", 0.4037, 0.2139, 0.8002], ["O", 0.4924, 0.5047, 0.9612], ["O", 0.1836, 0.3503, 0.6438], ["Si", 0.6202, 0.2958, 0.9304], ["O", 0.1311, 0.3762, 0.8611], ["O", 0.3166, 0.8211, 0.8723], ["O", 0.7318, 0.9108, 0.7326], ["Si", 0.2328, 0.3719, 0.8355], ["O", 0.19, 0.0117, 0.9154], ["O", 0.9551, 0.9942, 0.6413], ["O", 0.5996, 0.5737, 0.8158], ["O", 0.1913, 0.8585, 0.6394], ["Si", 0.1549, 0.9875, 0.7559], ["O", 0.1414, 0.8139, 0.9658], ["B", 0.2603, 0.7295, 0.8956], ["Si", 0.5063, 0.6525, 0.8226], ["O", 0.455, 0.9428, 0.9636], ["O", 0.8019, 0.497, 0.8255], ["O", 0.6499, 0.324, 0.9652], ["O", 0.7055, 0.2928, 0.7695], ["O", 0.999, 0.5315, 0.9629], ["O", 0.9787, 0.9012, 0.8785], ["O", 0.8861, 0.3883, 0.866], ["Si", 0.512, 0.6946, 0.6532], ["O", 0.8479, 0.6621, 0.965], ["O", 0.1189, 0.952, 0.7905], ["O", 0.4714, 0.5567, 0.9012], ["O", 0.7109, 0.3744, 0.6419], ["O", 0.509, 0.5453, 0.6419], ["O", 0.6822, 0.8513, 0.9628], ["Si", 0.6872, 0.3141, 0.735], ["O", 0.8543, 0.1741, 0.639], ["O", 0.3346, 0.3073, 0.8471], ["O", 0.3341, 0.9972, 0.6873], ["O", 0.5356, 0.1786, 0.7237], ["Si", 0.4641, 0.8666, 0.79], ["O", 0.3135, 0.7579, 0.7714], ["Si", 0.4168, 0.2203, 0.8363], ["O", 0.9152, 0.0624, 0.8489], ["Si", 0.1491, 0.3329, 0.6798], ["O", 0.0904, 0.4941, 0.7873], ["O", 0.3351, 0.1452, 0.6405], ["O", 0.3245, 0.0585, 0.8499], ["Si", 0.6257, 0.8938, 0.7049], ["O", 0.3038, 0.1383, 0.9674], ["Si", 0.9964, 0.6761, 0.9513], ["Si", 0.139, 0.638, 0.7674], ["O", 0.9117, 0.5506, 0.6868], ["O", 0.8826, 0.7637, 0.8194], ["O", 0.3369, 0.5366, 0.8243], ["Si", 0.8489, 0.218, 0.9282], ["O", 0.0873, 0.593, 0.7333], ["O", 0.2416, 0.1611, 0.7572], ["O", 0.3245, 0.2994, 0.9236], ["O", 0.8451, 0.6555, 0.6394], ["B", 0.3555, 0.2504, 0.7755], ["Si", 0.3158, 0.1473, 0.9321], ["Si", 0.3369, 0.4158, 0.7356], ["O", 0.7897, 0.0522, 0.9191], ["B", 0.3725, 0.8079, 0.9496], ["O", 0.7011, 0.7927, 0.9061], ["Si", 0.7431, 0.1801, 0.7858], ["Si", 0.2971, 0.8972, 0.8438], ["O", 0.5289, 0.7411, 0.687], ["O", 0.667, 0.4508, 0.7291], ["O", 0.2745, 0.9515, 0.7413], ["O", 0.7418, 0.0026, 0.6812], ["O", 0.7176, 0.6218, 0.867], ["O", 0.755, 0.2209, 0.8205], ["O", 0.1409, 0.2864, 0.8062]]}, "structure_after_r2scan": {"lattice_angstrom": [[9.228, 5.328, 0.0], [-9.228, 5.328, 0.0], [0.0, 0.0, 45.361]], "sites_fractional": [["Si", 0.0026, 0.5029, 0.6021], ["Si", 0.1698, 0.8372, 0.6035], ["Si", 0.9926, 0.9987, 0.6054], ["Si", 0.1709, 0.3374, 0.607], ["Si", 0.3372, 0.6702, 0.6038], ["Si", 0.3339, 0.166, 0.6047], ["Si", 0.5031, 0.5071, 0.6055], ["Si", 0.667, 0.8351, 0.6012], ["Si", 0.5003, 0.002, 0.6031], ["Si", 0.6746, 0.3404, 0.6056], ["Si", 0.8362, 0.6672, 0.6036], ["Si", 0.8373, 0.1696, 0.6035], ["C", 0.1705, 0.6702, 0.5904], ["C", 0.3349, 0.0029, 0.5888], ["C", 0.1656, 0.1674, 0.5927], ["C", 0.3344, 0.501, 0.5909], ["C", 0.5005, 0.8365, 0.589], ["C", 0.5026, 0.3372, 0.5931], ["C", 0.6699, 0.6678, 0.5898], ["C", 0.8329, 0.0022, 0.5891], ["C", 0.6694, 0.1706, 0.5915], ["C", 0.8353, 0.502, 0.5887], ["C", 0.0012, 0.8365, 0.5912], ["C", 0.0051, 0.3361, 0.5907], ["Si", 0.1678, 0.6675, 0.5486], ["Si", 0.3334, 0.0004, 0.5481], ["Si", 0.1661, 0.1667, 0.5497], ["Si", 0.3331, 0.4995, 0.5491], ["Si", 0.4996, 0.8339, 0.5481], ["Si", 0.5007, 0.3343, 0.5497], ["Si", 0.6672, 0.6661, 0.5485], ["Si", 0.8333, 0.0003, 0.5482], ["Si", 0.6672, 0.1676, 0.5491], ["Si", 0.833, 0.4999, 0.5481], ["Si", 0.0001, 0.8341, 0.549], ["Si", 0.0015, 0.3337, 0.5489], ["C", 0.1667, 0.5, 0.5349], ["C", 0.3333, 0.8333, 0.5349], ["C", 0.1667, 1.0, 0.5349], ["C", 0.3333, 0.3333, 0.5349], ["C", 0.5, 0.6667, 0.5349], ["C", 0.5, 0.1667, 0.5349], ["C", 0.6667, 0.5, 0.5349], ["C", 0.8333, 0.8333, 0.5349], ["C", 0.6667, 1.0, 0.5349], ["C", 0.8333, 0.3333, 0.5349], ["C", 0.0, 0.6667, 0.5349], ["C", 0.0, 0.1667, 0.5349], ["Si", 0.1667, 0.5, 0.4931], ["Si", 0.3333, 0.8333, 0.4931], ["Si", 0.1667, 1.0, 0.4931], ["Si", 0.3333, 0.3333, 0.4931], ["Si", 0.5, 0.6667, 0.4931], ["Si", 0.5, 0.1667, 0.4931], ["Si", 0.6667, 0.5, 0.4931], ["Si", 0.8333, 0.8333, 0.4931], ["Si", 0.6667, 1.0, 0.4931], ["Si", 0.8333, 0.3333, 0.4931], ["Si", 0.0, 0.6667, 0.4931], ["Si", 0.0, 0.1667, 0.4931], ["C", 0.1667, 0.6667, 0.4792], ["C", 0.3333, 0.0, 0.4792], ["C", 0.1667, 0.1667, 0.4792], ["C", 0.3333, 0.5, 0.4792], ["C", 0.5, 0.8333, 0.4792], ["C", 0.5, 0.3333, 0.4792], ["C", 0.6667, 0.6667, 0.4792], ["C", 0.8333, 0.0, 0.4792], ["C", 0.6667, 0.1667, 0.4792], ["C", 0.8333, 0.5, 0.4792], ["C", 0.0, 0.8333, 0.4792], ["C", 0.0, 0.3333, 0.4792], ["Si", 0.1667, 0.6667, 0.4376], ["Si", 0.3333, 0.0, 0.4376], ["Si", 0.1667, 0.1667, 0.4376], ["Si", 0.3333, 0.5, 0.4376], ["Si", 0.5, 0.8333, 0.4376], ["Si", 0.5, 0.3333, 0.4376], ["Si", 0.6667, 0.6667, 0.4376], ["Si", 0.8333, 0.0, 0.4376], ["Si", 0.6667, 0.1667, 0.4376], ["Si", 0.8333, 0.5, 0.4376], ["Si", 0.0, 0.8333, 0.4376], ["Si", 0.0, 0.3333, 0.4376], ["C", 1.0, 0.5, 0.4239], ["C", 0.1667, 0.8333, 0.4239], ["C", 0.0, 0.0, 0.4239], ["C", 0.1667, 0.3333, 0.4239], ["C", 0.3333, 0.6667, 0.4239], ["C", 0.3333, 0.1667, 0.4239], ["C", 0.5, 0.5, 0.4239], ["C", 0.6667, 0.8333, 0.4239], ["C", 0.5, 1.0, 0.4239], ["C", 0.6667, 0.3333, 0.4239], ["C", 0.8333, 0.6667, 0.4239], ["C", 0.8333, 0.1667, 0.4239], ["Si", 1.0, 0.5, 0.3821], ["Si", 0.1667, 0.8333, 0.3821], ["Si", 0.0, 0.0, 0.3821], ["Si", 0.1667, 0.3333, 0.3821], ["Si", 0.3333, 0.6667, 0.3821], ["Si", 0.3333, 0.1667, 0.3821], ["Si", 0.5, 0.5, 0.3821], ["Si", 0.6667, 0.8333, 0.3821], ["Si", 0.5, 1.0, 0.3821], ["Si", 0.6667, 0.3333, 0.3821], ["Si", 0.8333, 0.6667, 0.3821], ["Si", 0.8333, 0.1667, 0.3821], ["C", 0.1667, 0.6667, 0.3682], ["C", 0.3333, 0.0, 0.3682], ["C", 0.1667, 0.1667, 0.3682], ["C", 0.3333, 0.5, 0.3682], ["C", 0.5, 0.8333, 0.3682], ["C", 0.5, 0.3333, 0.3682], ["C", 0.6667, 0.6667, 0.3682], ["C", 0.8333, 0.0, 0.3682], ["C", 0.6667, 0.1667, 0.3682], ["C", 0.8333, 0.5, 0.3682], ["C", 0.0, 0.8333, 0.3682], ["C", 0.0, 0.3333, 0.3682], ["H", 0.1667, 0.6667, 0.3446], ["H", 0.3333, 0.0, 0.3446], ["H", 0.1667, 0.1667, 0.3446], ["H", 0.3333, 0.5, 0.3446], ["H", 0.5, 0.8333, 0.3446], ["H", 0.5, 0.3333, 0.3446], ["H", 0.6667, 0.6667, 0.3446], ["H", 0.8333, 0.0, 0.3446], ["H", 0.6667, 0.1667, 0.3446], ["H", 0.8333, 0.5, 0.3446], ["H", 0.0, 0.8333, 0.3446], ["H", 0.0, 0.3333, 0.3446], ["Si", 0.9986, 0.502, 0.9996], ["Si", 0.1617, 0.8319, 0.0016], ["Si", 0.0106, 0.0276, 0.0006], ["Si", 0.1484, 0.3041, 0.0004], ["Si", 0.3301, 0.6621, 0.0004], ["Si", 0.3305, 0.1602, 0.0023], ["Si", 0.4942, 0.4957, 0.9974], ["Si", 0.6698, 0.8346, 0.9989], ["Si", 0.4891, 0.9843, 0.9989], ["Si", 0.6616, 0.3289, 0.0005], ["Si", 0.8315, 0.6659, 0.0006], ["Si", 0.83, 0.1706, 0.9989], ["C", 0.1649, 0.6654, 0.0144], ["C", 0.3315, 0.9943, 0.0144], ["C", 0.1756, 0.1657, 0.0188], ["C", 0.3237, 0.489, 0.0108], ["C", 0.5007, 0.8272, 0.0139], ["C", 0.4974, 0.3325, 0.0132], ["C", 0.6626, 0.6637, 0.012], ["C", 0.8321, 0.0037, 0.0129], ["C", 0.6583, 0.1588, 0.0125], ["C", 0.8305, 0.4973, 0.0141], ["C", 0.9972, 0.8407, 0.0129], ["C", 0.9972, 0.3341, 0.013], ["Si", 0.1663, 0.6661, 0.0557], ["Si", 0.3332, 0.9988, 0.0558], ["Si", 0.1683, 0.1664, 0.0579], ["Si", 0.3309, 0.4968, 0.0544], ["Si", 0.5007, 0.8327, 0.0553], ["Si", 0.4993, 0.3337, 0.0552], ["Si", 0.6655, 0.6658, 0.0548], ["Si", 0.833, 0.0005, 0.0551], ["Si", 0.6646, 0.1643, 0.0548], ["Si", 0.8329, 0.4992, 0.0555], ["Si", 0.9996, 0.8361, 0.0551], ["Si", 0.9999, 0.3342, 0.0552], ["C", 0.1667, 0.5, 0.0693], ["C", 0.3333, 0.8333, 0.0693], ["C", 0.1667, 1.0, 0.0693], ["C", 0.3333, 0.3333, 0.0693], ["C", 0.5, 0.6667, 0.0693], ["C", 0.5, 0.1667, 0.0693], ["C", 0.6667, 0.5, 0.0693], ["C", 0.8333, 0.8333, 0.0693], ["C", 0.6667, 1.0, 0.0693], ["C", 0.8333, 0.3333, 0.0693], ["C", 0.0, 0.6667, 0.0693], ["C", 0.0, 0.1667, 0.0693], ["Si", 0.1667, 0.5, 0.111], ["Si", 0.3333, 0.8333, 0.111], ["Si", 0.1667, 1.0, 0.111], ["Si", 0.3333, 0.3333, 0.111], ["Si", 0.5, 0.6667, 0.111], ["Si", 0.5, 0.1667, 0.111], ["Si", 0.6667, 0.5, 0.111], ["Si", 0.8333, 0.8333, 0.111], ["Si", 0.6667, 1.0, 0.111], ["Si", 0.8333, 0.3333, 0.111], ["Si", 0.0, 0.6667, 0.111], ["Si", 0.0, 0.1667, 0.111], ["C", 0.1667, 0.6667, 0.1249], ["C", 0.3333, 0.0, 0.1249], ["C", 0.1667, 0.1667, 0.1249], ["C", 0.3333, 0.5, 0.1249], ["C", 0.5, 0.8333, 0.1249], ["C", 0.5, 0.3333, 0.1249], ["C", 0.6667, 0.6667, 0.1249], ["C", 0.8333, 0.0, 0.1249], ["C", 0.6667, 0.1667, 0.1249], ["C", 0.8333, 0.5, 0.1249], ["C", 0.0, 0.8333, 0.1249], ["C", 0.0, 0.3333, 0.1249], ["Si", 0.1667, 0.6667, 0.1665], ["Si", 0.3333, 0.0, 0.1665], ["Si", 0.1667, 0.1667, 0.1665], ["Si", 0.3333, 0.5, 0.1665], ["Si", 0.5, 0.8333, 0.1665], ["Si", 0.5, 0.3333, 0.1665], ["Si", 0.6667, 0.6667, 0.1665], ["Si", 0.8333, 0.0, 0.1665], ["Si", 0.6667, 0.1667, 0.1665], ["Si", 0.8333, 0.5, 0.1665], ["Si", 0.0, 0.8333, 0.1665], ["Si", 0.0, 0.3333, 0.1665], ["C", 1.0, 0.5, 0.1803], ["C", 0.1667, 0.8333, 0.1803], ["C", 0.0, 0.0, 0.1803], ["C", 0.1667, 0.3333, 0.1803], ["C", 0.3333, 0.6667, 0.1803], ["C", 0.3333, 0.1667, 0.1803], ["C", 0.5, 0.5, 0.1803], ["C", 0.6667, 0.8333, 0.1803], ["C", 0.5, 1.0, 0.1803], ["C", 0.6667, 0.3333, 0.1803], ["C", 0.8333, 0.6667, 0.1803], ["C", 0.8333, 0.1667, 0.1803], ["Si", 1.0, 0.5, 0.222], ["Si", 0.1667, 0.8333, 0.222], ["Si", 0.0, 0.0, 0.222], ["Si", 0.1667, 0.3333, 0.222], ["Si", 0.3333, 0.6667, 0.222], ["Si", 0.3333, 0.1667, 0.222], ["Si", 0.5, 0.5, 0.222], ["Si", 0.6667, 0.8333, 0.222], ["Si", 0.5, 1.0, 0.222], ["Si", 0.6667, 0.3333, 0.222], ["Si", 0.8333, 0.6667, 0.222], ["Si", 0.8333, 0.1667, 0.222], ["C", 0.1667, 0.6667, 0.2359], ["C", 0.3333, 0.0, 0.2359], ["C", 0.1667, 0.1667, 0.2359], ["C", 0.3333, 0.5, 0.2359], ["C", 0.5, 0.8333, 0.2359], ["C", 0.5, 0.3333, 0.2359], ["C", 0.6667, 0.6667, 0.2359], ["C", 0.8333, 0.0, 0.2359], ["C", 0.6667, 0.1667, 0.2359], ["C", 0.8333, 0.5, 0.2359], ["C", 0.0, 0.8333, 0.2359], ["C", 0.0, 0.3333, 0.2359], ["H", 0.1667, 0.6667, 0.2595], ["H", 0.3333, 0.0, 0.2595], ["H", 0.1667, 0.1667, 0.2595], ["H", 0.3333, 0.5, 0.2595], ["H", 0.5, 0.8333, 0.2595], ["H", 0.5, 0.3333, 0.2595], ["H", 0.6667, 0.6667, 0.2595], ["H", 0.8333, 0.0, 0.2595], ["H", 0.6667, 0.1667, 0.2595], ["H", 0.8333, 0.5, 0.2595], ["H", 0.0, 0.8333, 0.2595], ["H", 0.0, 0.3333, 0.2595], ["O", 0.6034, 0.9998, 0.7781], ["O", 0.9933, 0.5097, 0.6376], ["Si", 0.7497, 0.5952, 0.8323], ["O", 0.7441, 0.2697, 0.9161], ["O", 0.7626, 0.6976, 0.7079], ["Si", 0.4105, 0.9991, 0.7183], ["Si", 0.0351, 0.7767, 0.8063], ["O", 0.1446, 0.575, 0.8931], ["O", 0.2807, 0.3466, 0.7012], ["O", 0.4117, 0.893, 0.8187], ["Si", 0.7722, 0.8988, 0.9315], ["O", 0.8332, 0.3215, 0.7196], ["O", 0.5612, 0.7214, 0.8539], ["O", 0.6139, 0.4314, 0.9186], ["Si", 0.8589, 0.5167, 0.6531], ["Si", 0.0266, 0.8852, 0.9116], ["B", 0.9486, 0.9703, 0.8607], ["Si", 0.651, 0.5767, 0.7325], ["O", 0.8331, 0.2, 0.9637], ["O", 0.086, 0.428, 0.6893], ["O", 0.3625, 0.6772, 0.6398], ["O", 0.3215, 0.7877, 0.9214], ["O", 0.0014, 0.9125, 0.7378], ["O", 0.059, 0.1673, 0.9742], ["O", 0.5005, 0.9138, 0.7171], ["O", 0.999, 0.3113, 0.9125], ["Si", 0.0394, 0.4073, 0.8822], ["O", 0.9055, 0.1952, 0.7751], ["Si", 0.6136, 0.6637, 0.8815], ["O", 0.1815, 0.3671, 0.7505], ["O", 0.7443, 0.688, 0.7599], ["O", 0.029, 0.6736, 0.7798], ["Si", 0.8855, 0.0679, 0.6614], ["O", 0.5818, 0.267, 0.849], ["Si", 0.3351, 0.9972, 0.6525], ["O", 0.0167, 0.1594, 0.6842], ["O", 0.0012, 0.7225, 0.9172], ["O", 0.4795, 0.9999, 0.6392], ["O", 0.6508, 0.8219, 0.6368], ["O", 0.4675, 0.1515, 0.9233], ["O", 0.4876, 0.551, 0.7289], ["Si", 0.8272, 0.8172, 0.735], ["O", 0.3353, 0.6775, 0.9645], ["Si", 0.7557, 0.3254, 0.8415], ["Si", 0.4734, 0.4478, 0.9265], ["Si", 0.0758, 0.321, 0.7796], ["O", 0.1321, 0.773, 0.8331], ["O", 0.5319, 0.7461, 0.7963], ["O", 0.9353, 0.9228, 0.9351], ["O", 0.4174, 0.3674, 0.7637], ["Si", 0.9797, 0.4657, 0.7077], ["O", 0.4032, 0.1963, 0.8], ["O", 0.4891, 0.4986, 0.961], ["O", 0.1829, 0.3438, 0.6436], ["Si", 0.6218, 0.2927, 0.9304], ["O", 0.1312, 0.3579, 0.8617], ["O", 0.319, 0.8, 0.8715], ["O", 0.7324, 0.8984, 0.7321], ["Si", 0.2332, 0.3545, 0.836], ["O", 0.1923, 0.0064, 0.915], ["O", 0.9529, 0.9875, 0.6409], ["O", 0.5995, 0.5552, 0.8159], ["O", 0.1909, 0.8557, 0.6394], ["Si", 0.1527, 0.9695, 0.7558], ["O", 0.1403, 0.8113, 0.9656], ["B", 0.2583, 0.7149, 0.8956], ["Si", 0.5075, 0.6358, 0.8224], ["O", 0.4512, 0.9382, 0.9633], ["O", 0.8007, 0.4791, 0.8259], ["O", 0.6514, 0.3218, 0.9652], ["O", 0.7073, 0.2749, 0.7698], ["O", 0.9983, 0.5285, 0.9629], ["O", 0.9832, 0.8927, 0.8776], ["O", 0.8871, 0.3708, 0.8657], ["Si", 0.5112, 0.688, 0.653], ["O", 0.8485, 0.6613, 0.9647], ["O", 0.1171, 0.9327, 0.7904], ["O", 0.4721, 0.551, 0.9007], ["O", 0.7092, 0.3697, 0.6417], ["O", 0.508, 0.5398, 0.6415], ["O", 0.685, 0.8467, 0.9625], ["Si", 0.6857, 0.2985, 0.7356], ["O", 0.853, 0.1683, 0.6392], ["O", 0.3326, 0.2865, 0.8472], ["O", 0.3348, 0.9921, 0.6873], ["O", 0.5317, 0.1648, 0.7249], ["Si", 0.4625, 0.8465, 0.7893], ["O", 0.3108, 0.7391, 0.7708], ["Si", 0.4158, 0.2011, 0.8361], ["O", 0.9152, 0.0428, 0.8455], ["Si", 0.1477, 0.323, 0.6793], ["O", 0.089, 0.4757, 0.7874], ["O", 0.334, 0.1417, 0.6406], ["O", 0.3246, 0.0386, 0.8495], ["Si", 0.6259, 0.8833, 0.7046], ["O", 0.3018, 0.1349, 0.9672], ["Si", 0.9962, 0.673, 0.9512], ["Si", 0.1361, 0.6191, 0.7674], ["O", 0.9068, 0.5383, 0.6871], ["O", 0.8822, 0.7459, 0.8197], ["O", 0.3388, 0.52, 0.8256], ["Si", 0.8456, 0.2084, 0.9282], ["O", 0.082, 0.5752, 0.7335], ["O", 0.24, 0.1429, 0.7573], ["O", 0.3252, 0.2938, 0.9226], ["O", 0.8441, 0.651, 0.6397], ["B", 0.3539, 0.2328, 0.7754], ["Si", 0.3167, 0.1427, 0.9319], ["Si", 0.335, 0.4004, 0.7354], ["O", 0.7808, 0.0423, 0.9184], ["B", 0.3689, 0.8028, 0.9495], ["O", 0.7041, 0.7847, 0.9055], ["Si", 0.743, 0.1606, 0.7859], ["Si", 0.2977, 0.8775, 0.8435], ["O", 0.5304, 0.7299, 0.6871], ["O", 0.6666, 0.4364, 0.7307], ["O", 0.2715, 0.9331, 0.7411], ["O", 0.7413, 0.994, 0.6813], ["O", 0.7175, 0.6074, 0.8672], ["O", 0.7548, 0.2025, 0.8205], ["O", 0.1426, 0.2715, 0.8065]]}, "definitions": "The barrier for holes is the channel's valence edge less the insulator's, and that for electrons is the insulator's conduction edge less the channel's. By our own rule, the glass's valence edge passes over one filled level for every 20 anions, which in oxides usually puts it 0.2 to 0.7 eV under the highest, and with nitrogen can put it further. Its conduction edge passes over up to as many empty levels that are spread over fewer than ten atoms.", "run_times": ["r²SCAN and HSE06 on the channel's crystal (8 atoms): 8 s on 16 vCPUs (Intel Xeon).", "melt, quench and vibrations of the glass with PET-MAD, 6 runs (118 atoms): 2,269 to 2,342 s each on 4 vCPUs (AMD EPYC).", "r²SCAN relaxation of the glass in the DFT code, 6 runs (118 atoms): 123 to 298 s each on 16 vCPUs (AMD EPYC).", "levels of the glass in the DFT code, once with HSE06 and twice with dielectric-dependent PBE0, 6 runs (118 atoms): 240 to 403 s each on 16 vCPUs (AMD EPYC, Intel Xeon).", "melt and quench of the insulator on the channel with PET-MAD, 10 runs (289 atoms): 617 to 1,754 s each on 16 vCPUs (AMD EPYC, Intel Xeon).", "r²SCAN relaxation of the stack in the DFT code, 10 runs (385 atoms): 186 to 475 s each on 16 vCPUs (Intel Xeon)."]}